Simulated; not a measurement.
{"formula": "BaYAgTe3", "space_group": "Cmcm", "property": "point defect", "of": {"defect": "N on Te's site", "site": ["Te", "4c", 0, 0.0797, 0.25]}, "method": {"name": "DD-RSH-CAM supercell at one k-point, with the atoms held where r²SCAN+rVV10 left them after a search in PBEsol, and corrected for its size", "program": "VASP 6.6.1, with our DFT code for the band gap and the permittivities, and pydefect 0.10.1 for the correction", "known_error": "Four deep acceptors' levels were 0.4 to 1.2 eV deeper than measured."}, "notes": ["Charges from +1 to −1 were calculated, in a supercell of 48 atoms whose images lie 10.1 Å apart. There, at one mean-value k-point, away from Γ, VASP relaxed eleven defect structures with PBEsol, and then, with r²SCAN+rVV10, the best at each charge that the defect held. A relaxation stops, often at its first step in the second functional, once it is predicted to gain under 4 meV more in the first or 8 meV in the second, and that gain is counted. One that runs out of steps may have up to 50 meV left. The size correction (after Kumagai and Oba) uses a static permittivity of 13.5 to 16.9 by axis. Of two sites it is on the one that is lowest at a charge of −1, by 0.04 eV in PBEsol. Its other charges were started only there, and on another site its levels may differ.", "Only the nearest neighbours are listed, so longer bonds may be left out.", "A shallow level's depth isn't the hybrid's own, since the model takes its mass and permittivity from the study in r²SCAN.", "The remaining notes are on the crystal's structure and ground state.", "r²SCAN+rVV10 puts Cu's and Ag's filled d levels too high, so such a compound's gap is typically 0.6 to 1.1 eV too narrow, and can close.", "With spin–orbit coupling a gap in r²SCAN+rVV10 is usually too narrow, so it needn't be nearer the real one than the gap without."], "caution": "Some of these results are doubtful; see the notes after them.", "values": {"host_band_gap_eV": 1.53, "stable_charges": [0, -1], "transition_levels": [{"charges": "0/-1", "above_valence_band_eV": 0.02, "below_conduction_band_eV": 1.5, "kind": "shallow acceptor"}]}, "structure": {"cell": {"a": 4.505, "b": 14.955, "c": 11.417}, "sites": [["Ag", "4c", 0, 0.4683, 0.25], ["Ba", "4c", 0, 0.7551, 0.25], ["Y", "4a", 0, 0, 0], ["Te", "4c", 0, 0.0797, 0.25], ["Te", "8f", 0, 0.3608, 0.0509]], "relaxed_in": "r²SCAN+rVV10", "starting_structure": "a measured one from the Crystallography Open Database"}, "ground_state": {"method": "r²SCAN+rVV10", "program": "our DFT code", "energy_above_hull_meV_per_atom": 0, "magnetic_order": "none"}, "notes_on_the_results": {"notes": ["VASP then ran DD-RSH-CAM on two of the defect's structures and on the perfect cell, with the atoms held. Those are the states that were stable in r²SCAN or might become so, and the hybrid hasn't tested any other charge. The valence-band top is the perfect cell's highest level, moved by r²SCAN's step from its k-point to the true top, and the gap of 1.5 eV is DD-RSH-CAM's by our DFT code. These values leave out spin–orbit coupling, which narrows the ground state's gap by 0.23 eV. DD-RSH-CAM's share of exact exchange falls from 100% at short range to 13% at long range, which is the inverse of the crystal's electronic permittivity, and is half way between at 0.4 Å.", "As the Fermi level rises through the gap, the defect's charge goes from 0 to −1. (0/−1) is shallow: no deeper state of its hole was found, and a hydrogen-like model with a calculated band mass of 0.39 free-electron masses binds it by roughly 0.022 eV. No positive state was found to be stable in the gap.", "Counting from the valence-band top, the study from r²SCAN+rVV10's energies, in HSE06's gap of 1.4 eV, has (0/−1) shallow, about 0.022 eV from the valence-band top by a hydrogen-like model.", "At a charge of −1, it has 2 Y at 2.19 Å, 2 Ag at 2.52 Å and 2 Ba at 3.35 to 3.61 Å, where Te had 2 Ag at 2.80 Å, 2 Y at 3.09 Å and 2 Ba at 3.46 Å, and lies 0.3 Å off the site, and 2 Y atoms have moved 0.8 Å towards the defect's site.", "In DD-RSH-CAM some of the charge is in a band at a charge of 0, so that state is left out.", "These further numbers aren't settled. A state at a charge of 0 isn't counted, since some of the charge is in a band. If it is counted, then by DD-RSH-CAM's own states, at 0 and −1, (0/−1) lies 0.05 eV inside the valence band. The energy of so spread a hole depends on the cell. At its one k-point, the perfect crystal's highest filled level lies 0.30 eV below the valence-band top, and the hole gains up to 0.20 eV by exchange with itself."]}, "run_times": {"this_property": ["Our DFT code, r²SCAN DFPT permittivity and Born charges with their ground state (12 atoms, 81 k-points, further k-points of its own for the field's response): 52 s on 16 vCPUs (AMD EPYC).", "Our DFT code, RPA@r²SCAN dielectric matrix at one q-point with its ground state (12 atoms, 3 k-points, 1,604 empty bands, 150 eV screening cutoff): 64 s on 16 vCPUs (AMD EPYC).", "Our DFT code, DD-RSH-CAM single point (12 atoms, 48 k-points): 85 s on 32 vCPUs (AMD EPYC).", "Our DFT code, r²SCAN single point, 2 runs (12 atoms): 11 s (24 k-points) and 41 s (120 k-points) on 4 vCPUs.", "Our DFT code, r²SCAN single point with band energies (12 atoms, 24 k-points, bands at 49 k-points): 8 s on 16 vCPUs (AMD EPYC).", "Our DFT code, r²SCAN single point with band energies, 2 runs (12 atoms): 25 s (24 k-points, bands at 8 k-points) and 41 s (81 k-points, bands at 4 k-points) on 4 vCPUs (Intel Xeon).", "Our DFT code, HSE06 single point (12 atoms, 48 k-points): 76 s on 32 vCPUs (AMD EPYC).", "Our DFT code, r²SCAN DFPT Γ-point phonons, permittivity and Born charges with their ground state (12 atoms, 81 k-points, further k-points of its own for the field's response): 1.9 min on 16 vCPUs (AMD EPYC).", "pydefect, finite-size charge corrections, 11 runs: 2 s each on 4 vCPUs (AMD EPYC), summing to 22 s.", "Its runs, timed or not, include those on the perfect crystal, and the semilocal search for the defect's structures."]}}